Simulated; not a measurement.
{"formula": "Ca2Mg3Zn4", "space_group": "Cmce", "property": "electric field gradients and quadrupole couplings", "method": {"name": "r²SCAN", "program": "dft", "known_error": "In our tests on 74 crystals, 83 quadrupole couplings of various elements lay typically 10% from the measured ones, and within 25% four times in five, though small ones can be far off."}, "notes": ["The gradients are for atoms at rest. Vzz is the tensor's principal value of largest size. A coupling is the size of eQVzz/h, for the isotope's tabulated quadrupole moment Q (Stone, IAEA, INDC(NDS)-0833, 2021). A site's number counts its element's sites in the structure's order."], "caution": "Some of these results are doubtful; see the notes after them.", "structure": {"cell": {"a": 6.096, "b": 17.386, "c": 7.345}, "sites": [["Ca", "8f", 0, 0.097, 0.3981], ["Mg", "4a", 0, 0, 0], ["Mg", "8e", 0.25, 0.259, 0.25], ["Zn", "8e", 0.25, 0.4221, 0.25], ["Zn", "8f", 0, 0.1577, -0.0031]], "relaxed_in": "r²SCAN", "starting_structure": "a calculated one from the Alexandria database"}, "values": {"sites": {"Ca": {"Vzz_1e21_V_per_m2": 1.51, "asymmetry": 0.07, "isotope": "43Ca", "quadrupole_coupling_size_MHz": 1.49, "highest_NQR_line_MHz": 0.318}, "Mg1": {"Vzz_1e21_V_per_m2": 0.92, "asymmetry": 0.86, "isotope": "25Mg", "quadrupole_coupling_size_MHz": 4.4, "highest_NQR_line_MHz": 1.19}, "Mg2": {"Vzz_1e21_V_per_m2": 1.02, "asymmetry": 0.08, "isotope": "25Mg", "quadrupole_coupling_size_MHz": 4.89, "highest_NQR_line_MHz": 1.47}, "Zn1": {"Vzz_1e21_V_per_m2": 3.16, "asymmetry": 0.15, "Vzz_axis": "at 84° to its shortest bond (to Zn)", "isotope": "67Zn", "quadrupole_coupling_size_MHz": 9.31, "highest_NQR_line_MHz": 2.78}, "Zn2": {"Vzz_1e21_V_per_m2": -0.7, "asymmetry": 0.97, "isotope": "67Zn", "quadrupole_coupling_size_MHz": 2.07, "highest_NQR_line_MHz": 0.551}}}, "ground_state": {"method": "r²SCAN", "program": "dft", "energy_above_hull_meV_per_atom": 61, "magnetic_order": "none"}, "notes_on_the_results": {"notes": ["At Zn2, a coarser mesh of k-points changes the gradient by 17%.", "At Ca, Mg1 and Mg2, a coarser mesh of k-points may change the gradient by up to a quarter, or by 0.04 × 10²¹ V/m² where it is small.", "Where the asymmetry is near 1, Vzz's sign and axis say little."]}, "run_times": {"this_property": ["r²SCAN single point with electric field gradients, 2 runs (18 atoms): 16 s (240 k-points) and 24 s (480 k-points) on 16 vCPUs (AMD EPYC)."]}}